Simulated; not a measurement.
{"formula": "NiPd2Te6", "space_group": "C2/m", "property": "relaxed structure and formation energy", "method": {"name": "r²SCAN+rVV10", "program": "dft", "known_error": "On layered crystals in our tests, it missed measured formation enthalpies by 0.08 eV per atom and volumes by 1.9% on average. Its competing phases and elements may have used any of our builds. Put on one zero, their energies agreed within 0.13 meV per atom in nine of ten, but about one magnetic run in fifty ended in another state."}, "notes": ["A learned potential took the relaxation's first steps, and DFT finished it. No distortion of lower symmetry was looked for, except any that an order of spins or orbitals brings, so the crystal may be unstable against one.", "The values with spin–orbit coupling rest on a further run, with no atom moved. All the others leave it out.", "The hull is built from a list of measured and predicted phases of these elements, in the same method. Most of those were relaxed by a learned potential and then loosely by DFT, which in a few left the potential's cell as it was.", "In our tests the cohesive energies of 22 transition metals missed by 0.4 eV per atom on average, and a compound carries its elements' errors in proportion.", "The states at the Fermi level are averaged over about 0.1 eV.", "A label such as Te1 counts that element's sites, in the structure's order.", "This is the lowest state found from nine collinear starts."], "caution": "Some of these results are doubtful; see the notes after them.", "structure": {"cell": {"a": 12.508, "b": 3.973, "c": 14.824, "beta": 144.27}, "sites": [["Ni", "2a", 0, 0, 0], ["Pd", "4i", 0.3356, 0, 0.6705], ["Te", "4i", 0.0445, 0, 0.3563], ["Te", "4i", 0.276, 0, 0.2964], ["Te", "4i", 0.3821, 0, 0.0186]], "relaxed_in": "r²SCAN+rVV10", "before_relaxation": {"source": "a calculated one from the Alexandria database", "space_group": "C2/m", "cell": {"a": 11.701, "b": 4.067, "c": 11.821, "beta": 118.64}, "sites": [["Ni", "2a", 0, 0, 0], ["Pd", "4i", 0.335, 0, 0.6708], ["Te", "4i", 0.1071, 0, 0.4478], ["Te", "4i", 0.2186, 0, 0.2082], ["Te", "4i", 0.4402, 0, 0.1038]]}}, "values": {"formation_energy_eV_per_atom": -0.309, "energy_above_hull_meV_per_atom": 6, "cohesive_energy_eV_per_atom": 3.51, "band_gap_eV": 0.0, "states_at_fermi_level_per_eV_per_atom": 0.47, "unenhanced_sommerfeld_coefficient_mJ_per_K2_per_mol_of_atoms": 1.11, "density_g_per_cm3": 8.01, "volume_Å3_per_atom": 23.9, "magnetic_order": "none", "formation_energy_with_spin_orbit_eV_per_atom": -0.304, "band_gap_with_spin_orbit_eV": 0.0, "states_at_fermi_level_with_spin_orbit_per_eV_per_atom": 0.49, "dimensions_of_bonding": 2, "is_polar": false, "nearest_neighbours_Å": {"Ni–Te": 2.57, "Pd–Te": 2.69}, "neighbours": {"Ni": "6 Te (2 at 2.57 and 4 at 2.62 Å) [NiTe₆ octahedron, angles 81 to 99°]", "Pd": "6 Te (2 at 2.69, 3 at 2.70 and 1 at 2.72 Å) [PdTe₆ octahedron, angles 81 to 98°]", "Te1": "3 Pd (2 at 2.70 and 1 at 2.72 Å)", "Te2": "1 Ni at 2.57 Å and 2 Pd at 2.69 Å", "Te3": "2 Ni at 2.62 Å and 1 Pd at 2.70 Å"}, "shortest_distances_of_other_pairs_Å": {"Ni–Pd": 3.97, "Ni–Ni": 3.97, "Pd–Pd": 3.97}, "lowest_mixture_of_other_formulas": [{"formula": "PdTe2", "space_group": "P-3m1", "share_of_atoms": 0.667, "formation_energy_eV_per_atom": -0.349, "structure_is_from": "the Materials Project"}, {"formula": "NiTe2", "space_group": "P-3m1", "share_of_atoms": 0.333, "formation_energy_eV_per_atom": -0.245, "structure_is_from": "the Materials Project"}], "energy_above_that_mixture_meV_per_atom": 6}, "notes_on_the_results": {"notes": ["The crystal's relaxation moved far from the starting structure.", "Through its 6 Te, Ni shares edges with 2 Ni and 4 Pd. Through its 6 Te, Pd shares edges with 2 Ni and 4 Pd.", "The strongest bonds, judged by their lengths, form layers, and the shortest contact between those is Te–Te at 3.34 Å.", "The formation energy is relative to ferromagnetic fcc Ni, fcc Pd (ferromagnetic in r²SCAN+rVV10, unlike the real metal; the moments lower that metal by about 10 meV per Pd atom) and trigonal Te.", "Another structure of this formula, one built by analogy with a form of Pd₂AuTe₆, in space group P-31m, lies 2 meV per atom below the crystal, which counts as a tie, and has nearly the same volume."]}, "run_times": {"relaxation_and_ground_state": ["The learned potential PET-OMat, first guess at the structure, which DFT may not use (9 atoms): 9 s on 4 vCPUs (AMD EPYC).", "r²SCAN+rVV10 single point, 6 runs (9 atoms): from 17 s (144 k-points, light settings) to 53 s (40 k-points, spin-polarised) on 4 vCPUs (Intel Xeon), summing to 2.5 min.", "r²SCAN+rVV10 single point, 9 runs (spin-polarised, light settings): from 14 s (9 atoms, 144 k-points) to 2.5 min (18 atoms, 72 k-points) on 16 vCPUs, summing to 6.0 min.", "r²SCAN+rVV10 relaxation, 5 runs (9 atoms): from 11 s (200 k-points, 2 steps) to 61 s (432 k-points, spin-polarised, 4 steps) on 16 vCPUs, summing to 3.4 min.", "r²SCAN+rVV10 single point with band energies (9 atoms, 240 k-points, bands at 277 k-points): 18 s on 16 vCPUs (Intel Xeon).", "r²SCAN+rVV10 single point with density of states (9 atoms, 96 k-points, 768-point k-mesh for the density of states): 17 s on 16 vCPUs (Intel Xeon).", "r²SCAN+rVV10+SOC single point with density of states (9 atoms, 96 k-points, 768-point k-mesh for the density of states): 81 s on 16 vCPUs (Intel Xeon).", "Together these used 3.2 vCPU-hours."]}}